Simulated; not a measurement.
{"formula": "CuMg2GaSe4", "space_group": "I-42m", "property": "elastic stiffness", "method": {"name": "r²SCAN, from the stresses under strains of about 1% with the atoms relaxed, at 0 K", "program": "dft", "known_error": "In our tests of r²SCAN on semiconductors and insulators without moments, the bulk modulus was typically 6% from the measured one (167 crystals), and the shear modulus 4%, mostly too high (57)."}, "notes": ["The constants are the independent ones, in Voigt's notation, with x along a and y in the plane of a and b.", "The first three moduli are a polycrystal's, as Hill's means of Reuss's and Voigt's bounds, and they give the sound speeds and the Debye temperature. The hydrostatic bulk modulus is a single crystal's, in the limit of zero pressure. The minimum conductivity is Cahill's estimate of what vibrations alone would carry in the same solid fully disordered, at high temperature, and isn't the crystal's.", "An elastically stable crystal can still have unstable vibrations.", "The remaining notes are on the crystal's structure and ground state.", "r²SCAN puts Cu's and Ag's filled d levels too high, so such a compound's gap is typically 0.6 to 1.1 eV too narrow, and can close."], "values": {"bulk_modulus_GPa": 57.6, "shear_modulus_GPa": 22.1, "young_modulus_GPa": 58.8, "poisson_ratio": 0.33, "elastically_stable": true, "elastic_constants_GPa": {"C11": 74.3, "C12": 48.7, "C13": 48.3, "C33": 79.2, "C44": 28.9, "C66": 34.0}, "density_g_per_cm3": 4.3, "hydrostatic_bulk_modulus_GPa": 57.6, "bulk_modulus_bounds_GPa": [57.6, 57.6], "shear_modulus_bounds_GPa": [20.4, 23.9], "universal_anisotropy_index": 0.85, "bulk_over_shear_modulus": 2.6, "young_moduli_along_x_y_z_GPa": [36.6, 36.6, 41.3], "linear_compressibilities_along_x_y_z_per_TPa": [6.09, 6.09, 5.2], "longitudinal_sound_speed_km_per_s": 4.5, "transverse_sound_speed_km_per_s": 2.27, "mean_sound_speed_km_per_s": 2.54, "debye_temperature_K": 262, "minimum_lattice_thermal_conductivity_W_per_m_K": 0.6}, "structure": {"cell": {"a": 5.779, "c": 11.509}, "sites": [["Cu", "2a", 0, 0, 0], ["Mg", "4d", 0, 0.5, 0.25], ["Ga", "2b", 0, 0, 0.5], ["Se", "8i", 0.2481, 0.2481, 0.3837]], "relaxed_in": "r²SCAN", "starting_structure": "a calculated one, made by putting other elements into a structure from the Materials Project or the Crystallography Open Database and relaxing it with the learned potential PET-OMat"}, "ground_state": {"method": "r²SCAN", "program": "dft", "energy_above_hull_meV_per_atom": 30, "magnetic_order": "none"}, "run_times": {"this_property": ["r²SCAN relaxation in a fixed cell for the elastic constants, 5 runs (8 atoms, 5×5×5 k-mesh): from 13 s (1 step) to 83 s (4 steps) on 4 vCPUs, summing to 3.5 min."]}}